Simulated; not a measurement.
{"formula": "Cs4RbH5", "space_group": "R-3m", "property": "relaxed structure and formation energy", "method": {"name": "r²SCAN+rVV10", "program": "dft"}, "notes": ["A learned potential took the relaxation's first steps, and DFT finished it. No distortion of lower symmetry was looked for, except any that an order of spins or orbitals brings, so the crystal may be unstable against one.", "The hull is built from a list of measured and predicted phases of these elements, in the same method. Most of those were relaxed by a learned potential and then loosely by DFT, which in a few left the potential's cell as it was.", "The formation energy leaves out zero-point energy, which matters with so much hydrogen.", "A label such as Cs1 counts that element's sites, in the structure's order.", "The formation energy is relative to bcc Cs, bcc Rb and H₂ molecules.", "Our list of phases has no other structure of this formula, so none was compared.", "The gap in r²SCAN+rVV10 is typically 20 to 30% too narrow, by our tests."], "values": {"formation_energy_eV_per_atom": -0.289, "energy_above_hull_meV_per_atom": 8, "cohesive_energy_eV_per_atom": 1.85, "band_gap_eV": 2.61, "gap_is_direct": false, "least_direct_gap_eV": 2.63, "density_g_per_cm3": 3.44, "volume_Å3_per_atom": 30.07, "magnetic_order": "none", "dimensions_of_bonding": 3, "is_polar": false, "nearest_neighbours_Å": {"Rb–H": 3.02, "Cs–H": 3.13}, "neighbours": {"Cs1": "6 H at 3.13 Å [CsH₆ octahedron]", "Cs2": "6 H (3 at 3.13 and 3 at 3.15 Å) [CsH₆ octahedron]", "Rb": "6 H at 3.02 Å [RbH₆ octahedron, angles 87 to 93°]", "H1": "6 Cs at 3.13 Å", "H2": "6 Cs at 3.13 Å", "H3": "3 Rb at 3.02 Å and 3 Cs at 3.15 Å"}, "lowest_mixture_of_other_formulas": [{"formula": "CsH", "space_group": "Pm-3m", "share_of_atoms": 0.8, "formation_energy_eV_per_atom": -0.3, "structure_is_from": "the Materials Project"}, {"formula": "RbH", "space_group": "Fm-3m", "share_of_atoms": 0.2, "formation_energy_eV_per_atom": -0.279, "structure_is_from": "the Materials Project"}], "energy_above_that_mixture_meV_per_atom": 8}, "structure": {"cell": {"a": 4.389, "c": 54.07}, "sites": [["Cs", "6c", 0, 0, 0.2006], ["Cs", "6c", 0, 0, 0.3981], ["Rb", "3a", 0, 0, 0], ["H", "3b", 0, 0, 0.5], ["H", "6c", 0, 0, 0.0987], ["H", "6c", 0, 0, 0.303]], "relaxed_in": "r²SCAN+rVV10", "before_relaxation": {"source": "a calculated one from the Alexandria database", "space_group": "R-3m", "cell": {"a": 4.447, "c": 54.589}, "sites": [["Cs", "6c", 0, 0, 0.2007], ["Cs", "6c", 0, 0, 0.398], ["Rb", "3a", 0, 0, 0], ["H", "3b", 0, 0, 0.5], ["H", "6c", 0, 0, 0.0987], ["H", "6c", 0, 0, 0.3028]]}}, "notes_on_the_results": {"notes": ["The CsH in the mixture lies 7 meV per atom below a measured form, which is in space group Fm-3m (COD 9008622).", "The relaxed crystal is itself among the listed phases, one from Alexandria.", "No moments survive from a start with parallel spins.", "The band gap is indirect, from the zone-boundary point k = (0, 0, 1.5) to the zone-boundary point k = (0.5, 0, 0.5). The least direct gap lies at the zone-boundary point k = (0, 0, 1.5). Here k is in the reciprocal axes of the conventional cell."], "on_the_method": {"known_error": "On compounds with a large volume per atom in our tests, it missed measured formation enthalpies by 0.06 eV per atom and volumes by 1.7% on average. Its competing phases and elements may have used any of our builds. Put on one zero, their energies agreed within 0.13 meV per atom in nine of ten, but about one magnetic run in fifty ended in another state."}}, "run_times": {"relaxation_and_ground_state": ["The learned potential PET-MAD, first guess at the structure, which DFT may not use (10 atoms): 10 s on 4 vCPUs (AMD EPYC).", "r²SCAN+rVV10 single point, 2 runs (10 atoms): 10 s (169 k-points) and 13 s (25 k-points, spin-polarised) on 4 vCPUs (AMD EPYC).", "r²SCAN+rVV10 relaxation (10 atoms, 25 k-points, 5 steps): 12 s on 4 vCPUs (AMD EPYC).", "r²SCAN+rVV10 single point with band energies, 2 runs (10 atoms, 49 k-points): 7 s (bands at 8 k-points) and 11 s (bands at 29 k-points) on 4 vCPUs (AMD EPYC).", "Together these used 4.2 vCPU-minutes."]}}